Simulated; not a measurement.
{"formula": "PdSeO3", "space_group": "P2_1/m", "property": "point defect", "of": {"defect": "N on O's site", "site": ["O", "2e", 0.2926, 0.25, 0.9411]}, "method": {"name": "r²SCAN+rVV10 supercell at one k-point, searched from several starting structures in PBEsol, corrected for its size, and set against HSE06's band edges", "program": "VASP 6.6.1, with our DFT code for the band edges and the permittivity, our DFT code for the search for higher spins, and pydefect 0.10.1 for the correction", "known_error": "Twenty-four acceptors' levels were 0.26 eV from measured ones on average, and mostly too deep; formation energies were 0.5 eV off for Schottky and Frenkel pairs, nearly all in halides, and a like calculation of neutral oxygen vacancies was 0.8 eV off."}, "notes": ["Only the nearest neighbours are listed, so longer bonds may be left out. In such a compound of Pd, HSE06's gap may be too wide as well as too narrow, and the levels' depths err with it. The edges' error also passes into the formation energies of charged states, and of those with a shallow or localised carrier.", "The remaining notes are on the crystal's structure and ground state.", "In our tests on compounds of Rh, Ir, Pd, Pt or Au with oxygen or a halogen, the gap in r²SCAN+rVV10 was typically 30 to 50% narrower than HSE06's, which may itself be too wide."], "caution": "Some of these results are doubtful; see the notes after them.", "structure": {"cell": {"a": 3.87, "b": 6.385, "c": 6.112, "beta": 96.4}, "sites": [["Pd", "2a", 0, 0, 0], ["Se", "2e", 0.4376, 0.25, 0.6696], ["O", "2e", 0.2926, 0.25, 0.9411], ["O", "4f", 0.2966, 0.5395, 0.2901]], "relaxed_in": "r²SCAN+rVV10", "starting_structure": "a measured one from the Crystallography Open Database"}, "values": {"host_band_gap_eV": 2.84, "stable_charges": null, "transition_levels": [{"charges": "+1/0", "above_valence_band_eV": null, "below_conduction_band_eV": null}, {"charges": "0/-1", "above_valence_band_eV": null, "below_conduction_band_eV": null}], "formation_energy_with_fermi_level_at_valence_band_top_eV": {"+1": null, "0": null, "-1": 4.34}, "formation_energy_with_fermi_level_in_mid_gap_eV": null, "growth_for_these_energies": {"chemical_potentials_from_elements_at_0_K_eV": {"N": -1.03, "O": -0.92}, "in_equilibrium_with": ["N₂ gas at 1000 K and 1 bar", "solid PdO from the Materials Project", "solid PdSe₂O₅ from the Materials Project", "solid PdSe from the Materials Project"]}, "unpaired_electrons": {"+1": null, "0": 1, "-1": 0}}, "ground_state": {"method": "r²SCAN+rVV10", "program": "our DFT code", "energy_above_hull_meV_per_atom": 5, "magnetic_order": "none"}, "notes_on_the_results": {"notes": ["Charges from +1 to −1 were calculated, in a supercell of 60 atoms whose images lie 9.9 Å apart. There, at one mean-value k-point, away from Γ, VASP relaxed nine defect structures with PBEsol, and then, with r²SCAN+rVV10, the best at each charge that the defect held. A relaxation stops, often at its first step in the second functional, once it is predicted to gain under 4 meV more in the first or 8 meV in the second, and that gain is counted. One that runs out of steps may have up to 50 meV left. The size correction (after Kumagai and Oba) uses a static permittivity of 5.1 to 7.5 by axis. Of two sites it is on the one that is lowest at a charge of −1, by 0.79 eV in PBEsol. Its other charges were started only there, and on another site its levels may differ.", "Aligned by the mean electrostatic potential, HSE06's valence-band top lies 0.87 eV below r²SCAN+rVV10's, and its conduction-band bottom 0.63 eV above r²SCAN+rVV10's, whose gap is 1.34 eV with the supercell's settings. Unless it is said below, a deep level stays put while those edges move, so its depth changes by that edge's shift.", "At a charge of −1, it has 1 Se at 1.82 Å and 2 Pd at 1.97 Å, where O had 1 Se at 1.81 Å and 2 Pd at 2.01 Å. At a charge of 0, with one unpaired electron and 46% of the atoms' spin on one N, it has 1 Se at 1.86 Å and 2 Pd at 1.91 Å, where O had 1 Se at 1.81 Å and 2 Pd at 2.01 Å. At a charge of +1, it has 1 Se at 1.86 Å and 2 Pd at 1.91 Å, where O had 1 Se at 1.81 Å and 2 Pd at 2.01 Å.", "By these energies the crystal can't form from O₂ at 1000 K and 1 bar (−1.10 eV for O), so, of the growths that its competing phases allow, the one that needs the least of that gas is taken, whether or not it is the best. These energies put the crystal 5 meV per atom above its competing phases of other formulas, which is within the functional's error, so it is taken as level with them, which narrows the chemical potentials' range or fixes them.", "Where a closed shell's last filled and first empty orbitals lay close in energy and were at least partly localised, our DFT code relaxed it in r²SCAN+rVV10 both without spin and as a triplet. For the charge of +1, where they lay 0.01 eV apart, the triplet puts a hole into the valence band, and so isn't counted as a state of the defect; its total energy is 0.30 eV lower than the closed shell's. With the true, wider gap the defect might hold such a triplet, so the spin at +1 is unsure in r²SCAN+rVV10. No state with opposed spins and no net moment was sought.", "For the charge of +1 the higher spin is passed over only for how its spread carriers are counted. With the true, wider gap the defect might hold them otherwise than in r²SCAN+rVV10, and that spin might then be the lower. So the energy at a charge of +1 turns on that, and isn't settled. That leaves the list of stable charges and the level (+1/0) unsettled.", "The following capture's numbers are only for information, and aren't settled, since the energy of one of its two charges isn't. At a charge of −1 the defect can capture a hole from the valence-band top, which frees 1.46 eV. The energy that the atoms then give to phonons is uncertain, since before they move the captured carrier may lie partly in a band, so it isn't given, and nor is what follows from it. Any error in HSE06's gap passes into these energies.", "This method gives each carrier all of its band edge's move from r²SCAN to HSE06, or none of it, though a carrier may really take a part. Carriers that several atoms near the defect share are given none, which may leave the calculated state too low at a charge of +1 and 0. So the energy at a charge of +1 or 0 turns on that, and isn't settled. That leaves the list of stable charges and the levels (+1/0) and (0/−1) unsettled.", "These numbers aren't settled, and are only for information. In mid-gap the formation energy came out at 2.87 eV.", "With two or more holes, this defect may have a lower structure than the search found, since the atoms around it can then bond or move in more ways than were tried. So the values that this is likeliest to change aren't given, and the others are for the structures that were found."]}, "run_times": {"this_property": ["Our DFT code, r²SCAN single point, 2 runs (10 atoms): 4 s (60 k-points) and 9 s (240 k-points) on 4 vCPUs (Intel Xeon 6975P-C).", "Our DFT code, r²SCAN single point with band energies, 4 runs (10 atoms): from 6 s (60 k-points, bands at 29 k-points) to 31 s (60 k-points, bands at 144 k-points) on 4 vCPUs (Intel Xeon), summing to 61 s.", "Our DFT code, HSE06 single point with band energies (10 atoms, 112 k-points, bands at 3 k-points): 76 s on 16 vCPUs (AMD EPYC).", "Our DFT code, r²SCAN DFPT Γ-point phonons, permittivity and Born charges with their ground state (10 atoms, 108 k-points, further k-points of its own for the field's response): 64 s on 4 vCPUs (AMD EPYC 9R45).", "pydefect, finite-size charge corrections, 16 runs: 2 to 3 s each on 4 vCPUs, summing to 41 s.", "Our DFT code, r²SCAN+rVV10 relaxation of a supercell's atoms, to compare its spins, 2 runs (60 atoms, 1 k-point): 1.8 min (2 steps) and 4.7 min (spin-polarised, 3 steps) on 4 vCPUs (Intel Xeon).", "Its runs, timed or not, include those on the perfect crystal, and any on an element, but not those behind its hull of competing phases."]}}